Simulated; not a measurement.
{"formula": "SrYF5", "space_group": "C2/c", "property": "point defect", "of": {"defect": "Y on Sr's site"}, "method": {"name": "r²SCAN supercell at one k-point, searched from several starting structures in PBEsol, corrected for its size, and set against HSE06's band edges", "program": "VASP 6.6.1, with our DFT code for the band edges and the permittivity, and pydefect 0.10.1 for the correction"}, "notes": ["Charges from +1 to −3 were calculated, in a supercell of 56 atoms whose images lie 9.8 Å apart. There, at one mean-value k-point, away from Γ, VASP relaxed 20 defect structures with PBEsol, and then, with r²SCAN, the best at each charge that the defect held. A relaxation stops, often at its first step in the second functional, once it is predicted to gain under 4 meV more in the first or 8 meV in the second, and that gain is counted. One that runs out of steps may have up to 50 meV left. The size correction (after Kumagai and Oba) uses a static permittivity of 8 to 32 by axis.", "The remaining notes are on the crystal's structure and ground state.", "The gap of a halide in r²SCAN is typically 25 to 35% too narrow, by our tests."], "structure": {"cell": {"a": 4.289, "b": 15.66, "c": 5.673, "beta": 93.2}, "sites": [["Sr", "4e", 0, 0.1766, 0.25], ["Y", "4e", 0, 0.4239, 0.25], ["F", "4e", 0, 0.8757, 0.25], ["F", "8f", 0.0081, 0.3106, 0.0007], ["F", "8f", 0.2354, 0.4617, 0.6028]], "relaxed_in": "r²SCAN", "starting_structure": "a calculated one, made by putting other elements into a structure from the Materials Project or the Crystallography Open Database and relaxing it with the learned potential PET-OMat"}, "values": {"host_band_gap_eV": 9.48, "stable_charges": [1, 0, -1, -2], "transition_levels": [{"charges": "+1/0", "above_valence_band_eV": 8.24, "below_conduction_band_eV": 1.24}, {"charges": "0/-1", "above_valence_band_eV": 8.7, "below_conduction_band_eV": 0.79}, {"charges": "-1/-2", "above_valence_band_eV": 9.03, "below_conduction_band_eV": 0.46}], "formation_energy_with_fermi_level_at_valence_band_top_eV": {"+1": -6.81, "0": 1.43, "-1": 10.13, "-2": 19.16, "-3": 28.78}, "formation_energy_with_fermi_level_in_mid_gap_eV": -2.07, "growth_for_these_energies": {"favours_the_defect": "most", "chemical_potentials_from_elements_at_0_K_eV": {"Y": 0.0, "Sr": -0.91}, "in_equilibrium_with": ["the phases into which the crystal would decompose, in its place", "elemental Y", "solid YF₃ from the Materials Project", "solid Sr₄Y₃F₁₇ (structure by analogy)"]}, "opposite_growth": {"chemical_potentials_from_elements_at_0_K_eV": {"Y": -14.67, "Sr": -10.69}, "in_equilibrium_with": ["the phases into which the crystal would decompose, in its place", "F₂ gas at 1000 K and 1 bar", "solid YF₃ from the Materials Project", "solid Sr₄Y₃F₁₇ (structure by analogy)"], "adds_to_formation_energy_eV": 4.89}, "unpaired_electrons": {"+1": 0, "0": 1, "-1": 0, "-2": 1}, "capture_of_a_carrier": {"charge_before": 0, "captures": "hole", "zero_phonon_line_eV": 8.24, "relaxation_energy_eV": 2.2, "mean_phonon_energy_meV": 35, "huang_rhys_factor": 63.4, "classical_barrier_to_nonradiative_capture_eV": 4.14, "emission_peak_if_radiative_eV": 6.04, "emission_width_at_300_K_eV": 0.85}}, "ground_state": {"method": "r²SCAN", "program": "our DFT code", "energy_above_hull_meV_per_atom": 16, "magnetic_order": "none"}, "notes_on_the_results": {"notes": ["Aligned by the mean electrostatic potential, HSE06's valence-band top lies 1.06 eV below r²SCAN's, and its conduction-band bottom 0.38 eV above r²SCAN's, whose gap is 8.04 eV with the supercell's settings. Unless it is said below, a deep level stays put while those edges move, so its depth changes by that edge's shift.", "At a charge of +1, it has 9 F at 2.30 to 2.50 Å, where Sr had 10 F at 2.53 to 2.95 Å (of which 1 F is now 3.28 Å away). At a charge of 0, with one unpaired electron and 91% of the atoms' spin on two Y, it has 7 F at 2.31 to 2.49 Å, where Sr had 10 F at 2.53 to 2.95 Å (of which 3 F are now 3.21 to 3.53 Å away), and lies 0.6 Å off the site. At a charge of −1, it has 7 F at 2.29 to 2.71 Å, where Sr had 10 F at 2.53 to 2.95 Å (of which 3 F are now 3.44 to 3.62 Å away), and lies 0.8 Å off the site. At a charge of −2, with one unpaired electron and 81% of the atoms' spin on two Y, it has 7 F at 2.29 to 2.63 Å, where Sr had 10 F at 2.53 to 2.95 Å (of which 3 F are now 3.46 to 3.67 Å away), and lies 0.7 Å off the site.", "At a charge of −3 it or the atoms near it can rearrange, but the best such structure that was found misses being stable by 0.13 eV where it comes nearest: it has 6 F at 2.34 to 2.99 Å, where Sr had 10 F at 2.53 to 2.95 Å (of which 4 F are now 2.90 to 3.34 Å away), and lies 0.7 Å off the site.", "These energies put the crystal 16 meV per atom above its competing phases of other formulas, which is within the functional's error, so it is taken as level with them, which narrows the chemical potentials' range or fixes them.", "At a charge of 0 the defect can capture a hole from the valence-band top, which frees 8.24 eV. The atoms then move, by 8.4 amu^½ Å in mass-weighted distance, and give 2.20 eV to phonons, so the emission peaks at 6.04 eV. Of that relaxation, 0.66 eV is the correction for the cell's size, mostly for the ions' polarisation beyond it. The motion and its forces are only those within the cell. By the forces that set off that motion, the phonons' mean energy is 35 meV, and so the Huang–Rhys factor is 63. That makes the band 0.65 eV wide at half its height in the cold, and 0.85 eV at 300 K. The two states' parabolas cross 4.1 eV up, which is the classical barrier to capture without light. Any error in HSE06's gap passes into these energies. Stiff modes rule the phonons' mean energy, so the Huang–Rhys factor is a lower bound. The hole is taken from its band's edge, though by this method it first traps itself in this crystal, by 1.85 eV, which would lower the zero-phonon line by as much. In our tests in GaN, this method's emission peaks were 0.15 to 0.9 eV too low.", "F₂ is taken as no richer than at 1000 K and 1 bar, and all else is at 0 K. With the Fermi level less than 6.81 eV above the valence-band top its energy is below zero, so it would form until it had pushed the Fermi level back.", "By this method, the last electron at a charge of −1 and −2 is bound hardly more deeply, if at all, than one that traps itself in the perfect crystal, which gains 1.15 eV with its self-interaction avoided. So it may belong or pass to the host, and those charges may not be stable. This Y has its usual valence at a charge of +1, so at −2 the last electrons may be trapped on the host's atoms beside it. Only the nearest neighbours are listed, so longer bonds may be left out. Where Y has a partly filled d shell, its levels are less sure, since r²SCAN misplaces such a shell. HSE06 often makes so wide a gap too narrow, by a few tenths of an eV or, in the widest, by over 2 eV, so levels may lie further from one edge or both than is given, and one just inside the true gap may be missed. The edges' error also passes into the formation energies of charged states, and of those with a shallow or localised carrier."], "on_the_method": {"known_error": "This sort of defect wasn't checked systematically, but donors' levels deeper than 0.1 eV were 0.4 eV from measured ones on average, and anion vacancies' 0.6 eV; formation energies were 0.5 eV off for Schottky and Frenkel pairs, nearly all in halides, and a like calculation of neutral oxygen vacancies was 0.8 eV off."}}, "run_times": {"this_property": ["Our DFT code, r²SCAN single point (14 atoms, 48 k-points): 7 s on 4 vCPUs (AMD EPYC).", "Our DFT code, HSE06 single point with band energies (14 atoms, 36 k-points, bands at 3 k-points): 39 s on 16 vCPUs (AMD EPYC).", "Our DFT code, r²SCAN single point with band energies (14 atoms, 108 k-points, bands at 4 k-points): 11 s on 4 vCPUs (AMD EPYC).", "Our DFT code, r²SCAN DFPT Γ-point phonons, permittivity and Born charges with their ground state (14 atoms, 48 k-points, further k-points of its own for the field's response): 29 s on 16 vCPUs (AMD EPYC).", "pydefect, finite-size charge corrections, 22 runs: 2 to 3 s each on 4 vCPUs, summing to 45 s.", "Its runs, timed or not, include those on the perfect crystal, and any on an element, but not those behind its hull of competing phases."]}}